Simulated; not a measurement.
{"formula": "HgI2Cl", "space_group": "P1", "property": "effective masses", "method": {"name": "r²SCAN+rVV10 without spin–orbit coupling or phonons, as the bare bands' conductivity masses, averaged over each edge's carriers at 300 K", "program": "The DFT code and BoltzTraP2 26.3.1", "known_error": "We have no test on crystals of molecules, whose masses depend strongly on the functional, and whose real carriers often hop as small polarons."}, "notes": ["A carrier's mass is the harmonic mean over directions.", "The distance to the next band is the least at one k-point, among the states within 0.1 eV of the edge.", "Spin–orbit coupling on its heavy atoms can change the masses markedly.", "Coordinates of k are in the reciprocal axes of the conventional cell.", "The remaining notes are on the crystal's structure and ground state.", "In a crystal of molecules, the gap in r²SCAN+rVV10 was typically 35 to 45% narrower than by G₀W₀ in our tests.", "With spin–orbit coupling a gap in r²SCAN+rVV10 is usually too narrow, so it needn't be nearer the real one than the gap without."], "caution": "The crystal's structure or ground state is in some doubt; see the notes after the results.", "structure": {"cell": {"a": 6.689, "b": 7.093, "c": 7.274, "alpha": 64.09, "beta": 73.97, "gamma": 69.17}, "sites": [["Hg", "1a", 0, 0, 0], ["Hg", "1a", 0.3905, 0.4131, 0.8241], ["I", "1a", 0.3678, 0.8289, 0.613], ["I", "1a", 0.5077, 0.3645, 0.3336], ["I", "1a", 0.9307, 0.4178, 0.7835], ["I", "1a", 0.9012, 0.0854, 0.4526], ["Cl", "1a", 0.0386, 0.6274, 0.1833], ["Cl", "1a", 0.4895, 0.0326, 1.0077]], "relaxed_in": "r²SCAN+rVV10", "starting_structure": "a calculated one from the Alexandria database"}, "values": {"electron_mass_mₑ": 1.4, "electron_masses_by_direction_mₑ": {"at 21° from [1−11]": 0.62, "at 19° from [11−1]": 3.0, "at 19° from c": 5.8}, "electron_density_of_states_mass_mₑ": 2.6, "effective_density_of_conduction_states_at_300_K_per_cm3": 1.1e+20, "conduction_bottom_at": "near k = (0.19, 0, 0.12)", "distance_to_the_next_conduction_band_eV": 0.58, "hole_mass_mₑ": 2.4, "hole_masses_by_direction_mₑ": {"at 19° from [1−10]": 1.5, "at 9° from [101]": 2.0, "at 21° from [11−1]": 15}, "hole_density_of_states_mass_mₑ": 4.9, "effective_density_of_valence_states_at_300_K_per_cm3": 2.7e+20, "valence_top_at": "near k = (0.27, 0.23, −0.16)", "distance_to_the_next_valence_band_eV": 0.1}, "ground_state": {"method": "r²SCAN+rVV10", "program": "dft", "energy_above_hull_meV_per_atom": 28, "magnetic_order": "none"}, "notes_on_the_results": {"notes": ["The remaining notes are on the crystal's structure and ground state.", "The crystal's relaxation moved far from the starting structure."]}, "run_times": {"this_property": ["r²SCAN+rVV10 single point with band energies, 5 runs (8 atoms, 36 k-points): from 16 s (bands at 106 k-points) to 31 s (bands at 278 k-points) on 16 vCPUs (Intel Xeon), summing to 2.0 min.", "r²SCAN+rVV10 single point with band energies (8 atoms, 36 k-points, bands at 2 k-points): 21 s on 4 vCPUs (Intel Xeon).", "BoltzTraP2, band interpolation and Boltzmann transport (8 atoms, 4 bands, 612 irreducible k-points): 8 s on 4 vCPUs (Intel Xeon).", "Together these used 34 vCPU-minutes."]}}